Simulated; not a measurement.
{"formula": "AlV3O9", "space_group": "C2/c", "property": "vacancy", "of": {"defect": "Al vacancy", "charge": 0}, "method": {"name": "r²SCAN supercell, relaxed in a fixed cell", "program": "dft", "known_error": "In 25 pure metals the vacancy's energy was 0.3 eV from the measured one on average and up to 1.1 eV off, and five vacancies other than O's in compounds with a gap were 0.2 to 1.1 eV too low; no alloy or metallic compound was checked, and of magnetic compounds only two oxides, whose O vacancies were 0.3 and 0.9 eV too high."}, "notes": ["Only the neutral defect was calculated, though in a crystal with a gap a charged one may cost less.", "The remaining notes are on the crystal's structure and ground state.", "In our tests on thirteen oxides of pentavalent V, the gap in r²SCAN was from 13% narrower than the measured one to 30% wider, and more often wider."], "structure": {"cell": {"a": 13.834, "b": 6.854, "c": 9.838, "beta": 125.85}, "sites": [["Al", "4c", 0.25, 0.25, 0], ["V", "4e", 0, 0.4858, 0.25], ["V", "8f", 0.1248, 0.1031, 0.1823], ["O", "4a", 0, 0, 0], ["O", "8f", 0.0734, 0.3337, 0.1939], ["O", "8f", 0.1033, 0.3762, 0.9076], ["O", "8f", 0.1693, 0.0355, 0.8476], ["O", "8f", 0.2333, 0.1294, 0.1586]], "relaxed_in": "r²SCAN", "starting_structure": "a calculated one from the Alexandria database"}, "values": {"formation_energy_with_its_atom_put_in_its_element_eV": null, "element_as": null, "change_of_net_moment_muB": null}, "ground_state": {"method": "r²SCAN", "program": "dft", "energy_above_hull_meV_per_atom": 7, "magnetic_order": "none"}, "notes_on_the_results": {"notes": ["Its energy isn't settled. Of the 71 atoms over 5.0 Å away, it moves 2 by more than the 0.5 Å that is allowed. The largest such move is O's 0.59 Å, so the supercell may be too small for it, or the crystal unstable. With the atom put back, the supercell doesn't return to the crystal's state, but stays 4.47 eV above it. In a supercell of 104 atoms that repeats every 12.0 Å, the calculation gave 10.91 eV for the vacancy, against fcc Al (space group Fm-3m). Relaxed again without the vacancy, the supercell stays 4.47 eV above the undistorted crystal, so the vacancy is set against the undistorted one, with only 0.05 eV taken off for that. The cell's net moment changed by 1.00 μB. A lone vacancy's energy in this crystal may be very different, so nothing here counts as a value. A learned potential (PET-OMat) gave DFT its first guess. Four further starting structures for DFT had a new bond between two of the vacancy's anions. Those gave no clearly lower form."]}, "run_times": {"this_property": ["The learned potential PET-OMat, relaxations of a supercell with a vacancy (103 atoms, 1 defect position): 4.4 min on 16 vCPUs (Intel Xeon).", "r²SCAN relaxation in a fixed cell, 13 runs (4 k-points): from 59 s (103 atoms, 9 steps) to 4.4 min (103 atoms, spin-polarised, 19 steps) on 16 vCPUs (AMD EPYC), summing to 28 min.", "r²SCAN single point, 19 runs: from 13 s (26 atoms, 48 k-points) to 2.3 min (103 atoms, 12 k-points, spin-polarised) on 16 vCPUs (AMD EPYC), summing to 19 min.", "r²SCAN single point (26 atoms, 16 k-points): 13 s on 4 vCPUs (AMD EPYC).", "Together these used 14 vCPU-hours.", "Its runs, timed or not, include those on the perfect crystal, but not any shared ones behind its element's energy."]}}